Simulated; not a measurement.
{"formula": "CsCuMnCl5", "space_group": "C2/c", "property": "orbital make-up of the electronic states", "method": {"name": "r²SCAN+U+rVV10 (U = 1.7 eV on Mn), with Löwdin's projections of the states", "program": "our DFT code", "known_error": "In our tests on eleven compounds of Cr to Ni, VASP's U, which acts on other orbitals than our DFT code's, gave the d states 1 to 9 points more of the valence edge, in one made the lowest empty state another band's, and moved the d states' centre up by up to 0.4 eV and the anion's p down by up to 0.6 in the five where those were compared, while another choice of orbitals often changes a share by 10 to 60% of itself."}, "notes": ["Our DFT code projects the states on free atoms' orbitals, made orthogonal by Löwdin's method, and our own script averages over energy, so counts and shares are approximate.", "A shell's centre is the mean energy of the middle 80% of its filled states, over all its element's atoms, and its marks are the means around their 10% and 90% points. Its count includes its share of the bonds, so a formally empty shell has one too.", "Energies are from the valence-band top, and states are counted down to −12 eV, or −17 for Cs 5p and Cl 3p. A shell may have gaps between its marks, so its centre is a mean and needn't be a level. Weight in a distant band can pull a mark far out, and the centre too.", "The U lowers the filled states of the shell that it acts on and raises the empty ones, so these figures depend on its size.", "The shares of the highest filled and the lowest empty state are means over any states that are degenerate with them. Those within 0.3 eV can differ, since a flatter band nearby can outweigh that state.", "The rest of the states lies in shells that aren't named, such as most elements' outer s, or in no orbital, as between the atoms. Most metals' empty p shells aren't projected on, so their neighbours' counts and shares take in part of that weight.", "The empty d shell of Cs isn't projected on, so the other atoms' shares take in part of that weight.", "These states are calculated without spin–orbit coupling, which would split Cs 5p.", "The remaining notes are on the crystal's structure and ground state.", "r²SCAN binds monovalent Cu in halides too weakly against divalent Cu and the metal, by 0.3 to 0.5 eV for each Cu atom in our tests against measurement. So it makes the real CuCl, CuBr and CuI unstable, and halides with less Cu too stable.", "r²SCAN+U+rVV10 can choose the wrong magnetic order, or give one to a crystal that really has none."], "caution": "The crystal's structure or ground state is in some doubt; see the notes after the results.", "values": {"filled_shells": {"Cs 5p": {"electrons_per_atom": 6.0, "centre_eV": -6.51, "lower_mark_eV": -6.6, "upper_mark_eV": -5.5}, "Cu 3d": {"electrons_per_atom": 9.4, "centre_eV": -2.23, "lower_mark_eV": -4.0, "upper_mark_eV": -0.8}, "Mn 3d": {"electrons_per_atom": 5.2, "centre_eV": -3.31, "lower_mark_eV": -4.6, "upper_mark_eV": -1.3}, "Cl 3p": {"electrons_per_atom": 5.6, "centre_eV": -2.43, "lower_mark_eV": -4.5, "upper_mark_eV": -0.9}}, "shares_within_0.3_eV_of_the_valence_band_top_percent": {"Cl 3p": 56, "Mn 3d": 23, "Cu 3d": 18, "the rest": 3}, "shares_within_0.3_eV_of_the_conduction_band_bottom_percent": {"Cu 3d": 53, "Cl 3p": 41, "Mn 3d": 3, "the rest": 3}, "shares_of_the_highest_filled_state_percent": {"Cl 3p": 59, "Mn 3d": 29, "Cu 3d": 9, "the rest": 3}, "shares_of_the_lowest_empty_state_percent": {"Cu 3d": 59, "Cl 3p": 36, "Mn 3d": 1, "the rest": 4}, "other_spins_edge_below_the_valence_band_top_eV": 0.69, "other_spins_edge_above_the_conduction_band_bottom_eV": 3.5, "top_and_bottom_have_opposite_spins": false}, "structure": {"cell": {"a": 8.044, "b": 12.191, "c": 9.211, "beta": 108.8}, "sites": [["Cs", "4e", 0, 0.3382, 0.25], ["Cu", "4e", 0, 0.682, 0.25], ["Mn", "4a", 0, 0, 0], ["Cl", "4e", 0, 0.0617, 0.25], ["Cl", "8f", 0.0689, 0.1978, 0.5904], ["Cl", "8f", 0.1708, 0.431, 0.9336]], "relaxed_in": "r²SCAN+U+rVV10 (U = 1.7 eV on Mn)", "starting_structure": "a calculated one from the Alexandria database"}, "ground_state": {"method": "r²SCAN+U+rVV10", "program": "our DFT code", "energy_above_hull_meV_per_atom": 92, "magnetic_order": "ferrimagnetic"}, "notes_on_the_results": {"notes": ["The highest energy at which Cs 5p holds most of the states is −6.37 eV, and the next band begins 0.85 eV above that.", "The remaining notes are on the crystal's structure and ground state.", "The electrons with a U may settle in several states, and this is the lowest that a search found in this cell.", "The crystal has moments on Cu, which has no U, and in our tests on such compounds so narrow a gap in r²SCAN+U+rVV10 was typically a seventh of HSE06's."]}, "run_times": {"this_property": ["Our DFT code, r²SCAN+U+rVV10 single point with density of states (16 atoms, 100 k-points, 567-point k-mesh for the density of states, spin-polarised): 2.9 min on 16 vCPUs (Intel Xeon)."]}}